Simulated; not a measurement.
{"formula": "Li2CaCeS4", "space_group": "P2/m", "property": "electric field gradients and quadrupole couplings", "method": {"name": "r²SCAN", "program": "dft", "known_error": "In our tests on 74 crystals, 83 quadrupole couplings of various elements lay typically 10% from the measured ones, and within 25% four times in five, though small ones can be far off."}, "notes": ["The gradients are for atoms at rest. Vzz is the tensor's principal value of largest size. A coupling is the size of eQVzz/h, for the isotope's tabulated quadrupole moment Q (Stone, IAEA, INDC(NDS)-0833, 2021). A site's number counts its element's sites in the structure's order.", "Spin–orbit coupling is left out, which can move the gradients at and beside Ce. In our tests it moved some heavy elements' by next to nothing, and Bi's in Bi₂Se₃ by over half.", "The remaining notes are on the crystal's structure and ground state.", "r²SCAN leaves the 4f electron of trivalent Ce at the Fermi level, which can make an insulator a metal. A partly filled 4f shell has several states in r²SCAN, and a calculation can end in one that is up to 0.1 eV per atom above the lowest.", "The gap in r²SCAN is typically 20 to 30% too narrow, by our tests."], "caution": "Some of these results are doubtful; see the notes after them.", "values": {"sites": {"Li1": {"Vzz_1e21_V_per_m2": -0.04, "asymmetry": 0.76, "Vzz_axis": "at 17° to its shortest bond (to S)", "isotope": "7Li", "quadrupole_coupling_size_MHz": 0.038, "highest_NQR_line_MHz": 0.021}, "Li2": {"Vzz_1e21_V_per_m2": 0.019, "asymmetry": 0.55, "Vzz_axis": "at 68° to its shortest bond (to S)", "isotope": "7Li", "quadrupole_coupling_size_MHz": 0.019, "highest_NQR_line_MHz": 0.01}, "Ca": {"Vzz_1e21_V_per_m2": 0.82, "asymmetry": 0.18, "isotope": "43Ca", "quadrupole_coupling_size_MHz": 0.814, "highest_NQR_line_MHz": 0.174}, "Ce": {"Vzz_1e21_V_per_m2": -7.49, "asymmetry": 0.89}, "S1": {"Vzz_1e21_V_per_m2": 0.61, "asymmetry": 0.4, "isotope": "33S", "quadrupole_coupling_size_MHz": 1.02, "highest_NQR_line_MHz": 0.522}, "S2": {"Vzz_1e21_V_per_m2": -1.41, "asymmetry": 0.21, "isotope": "33S", "quadrupole_coupling_size_MHz": 2.36, "highest_NQR_line_MHz": 1.19}}}, "structure": {"cell": {"a": 6.516, "b": 4.011, "c": 6.836, "beta": 109.68}, "sites": [["Li", "1a", 0, 0, 0], ["Li", "1f", 0, 0.5, 0.5], ["Ca", "1e", 0.5, 0.5, 0], ["Ce", "1g", 0.5, 0, 0.5], ["S", "2m", 0.2502, 0, 0.7406], ["S", "2n", 0.247, 0.5, 0.2591]], "relaxed_in": "r²SCAN", "starting_structure": "a calculated one from the Alexandria database"}, "ground_state": {"method": "r²SCAN", "program": "dft", "energy_above_hull_meV_per_atom": 32, "magnetic_order": "none"}, "notes_on_the_results": {"notes": ["Where the asymmetry is near 1, Vzz's sign and axis say little.", "The remaining notes are on the crystal's structure and ground state.", "Its Ce comes out tetravalent, with no moment, which is doubtful in a compound without N, O, F or Cl: in our tests Ce was trivalent in all 30 such compounds that had a gap and a measured structure, though most of their formulas ask for that. So the real crystal, if it exists, may have moments on Ce, and then a narrower gap or none, whatever the method's usual error."]}, "run_times": {"this_property": ["r²SCAN single point with electric field gradients (8 atoms, 240 k-points): 36 s on 4 vCPUs (Intel Xeon)."]}}